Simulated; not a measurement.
{"series": "Ta in the voids of amorphous equal alloys of Ru", "what_changes": "the other metal", "about": "These values are gathered from the members' own records, and the series may have further members that aren't given here. A pair of members is compared in the methods that have both. The methods disagree on it if two put it in opposite orders, each by more than any stated margin, and it's otherwise too close to tell if one is within that margin. Signs are counted likewise. A percentage is null where the mean size is within the margin. Agreement between methods doesn't show that they're right.", "quantities": [{"quantity": "the mean solution energy of an extra atom that was put into a void, against its element, in eV", "methods_and_checks": ["Plane-wave PAW DFT, on paths that a learned potential proposed, in cells of 100 to 120 atoms that learned potentials quenched. The other methods are single points on them, and PBEsol's and RPBE's are scaled to their own volumes. This missed its check. In 16 scored cases in glasses of metals alone, the main method's mean barrier was on average 48% from the measured activation energy of diffusion (Hahn et al., 1987; Dörner and Mehrer, 1991; Sharma et al., 1994; Faupel et al., 2003; Rigoni et al., 2024), and too low in all, where our mark was 20%. So these single hops' barriers and rates shouldn't be taken for those of long-range diffusion. Changes between guests in one glass were off by a mean of 0.18 eV, or 65% of their measured size, and 8 of the 8 over 0.3 eV had the right sign. Ag's mean barrier in CuZr was 32% over a doubtful measurement that we had set aside beforehand. No solution energy was checked. Sites differ, so in nitrides and carbides a case's mean solution energy has a standard error of about 0.24 eV (34% of its typical size), and its mean barrier one of 0.23 eV (18%). In other hosts those are 0.16 eV (26%) and 0.18 eV (16%)."], "members": [{"member": "amorphous Ru₅₀Ti₅₀", "note": "4 of 6 places gave a value. In 2 of 6 places it took a host atom's site. Its record has doubts on 1 of 6 places.", "PBEsol": 0.38, "RPBE": 0.41}, {"member": "amorphous Ru₅₀Ta₅₀", "note": "In 2 of 6 places it took a host atom's site.", "r²SCAN": 0.68, "PBEsol": 0.59, "RPBE": 0.59}]}, {"quantity": "the mean barrier of the lowest single hop that was found from where it came to rest, in eV", "methods_and_checks": ["Plane-wave PAW DFT, on paths that a learned potential proposed, in cells of 100 to 120 atoms that learned potentials quenched. The other methods are single points on them, and PBEsol's and RPBE's are scaled to their own volumes. This missed its check. In 16 scored cases in glasses of metals alone, the main method's mean barrier was on average 48% from the measured activation energy of diffusion (Hahn et al., 1987; Dörner and Mehrer, 1991; Sharma et al., 1994; Faupel et al., 2003; Rigoni et al., 2024), and too low in all, where our mark was 20%. So these single hops' barriers and rates shouldn't be taken for those of long-range diffusion. Changes between guests in one glass were off by a mean of 0.18 eV, or 65% of their measured size, and 8 of the 8 over 0.3 eV had the right sign. Ag's mean barrier in CuZr was 32% over a doubtful measurement that we had set aside beforehand. No solution energy was checked. Sites differ, so in nitrides and carbides a case's mean solution energy has a standard error of about 0.24 eV (34% of its typical size), and its mean barrier one of 0.23 eV (18%). In other hosts those are 0.16 eV (26%) and 0.18 eV (16%)."], "members": [{"member": "amorphous Ru₅₀Ti₅₀", "note": "4 of 6 places gave a value. In 2 of 6 places it took a host atom's site. Its record has doubts on 1 of 6 places.", "r²SCAN": 1.26, "PBEsol": 1.31, "RPBE": 1.18}, {"member": "amorphous Ru₅₀Ta₅₀", "note": "In 2 of 6 places it took a host atom's site.", "r²SCAN": 1.29, "PBEsol": 1.29, "RPBE": 1.2}], "agreement": {"margin": 0.05, "all methods": {"on_each_member's_sign": {"agree": 2, "disagree": 0}, "on_each_pair's_order": {"agree": 0, "disagree": 0, "too_close_to_tell": 1}}, "PBEsol against r²SCAN": {"on_each_member's_sign": {"agree": 2, "disagree": 0}, "on_each_pair's_order": {"agree": 0, "disagree": 0, "too_close_to_tell": 1}, "mean_difference": 0.025, "mean_absolute_difference_as_percent_of_the_mean_size": 2.0, "mean_absolute_difference_in_changes_between_members_as_percent_of_their_mean_size": null}, "RPBE against r²SCAN": {"on_each_member's_sign": {"agree": 2, "disagree": 0}, "on_each_pair's_order": {"agree": 0, "disagree": 0, "too_close_to_tell": 1}, "mean_difference": -0.085, "mean_absolute_difference_as_percent_of_the_mean_size": 6.7, "mean_absolute_difference_in_changes_between_members_as_percent_of_their_mean_size": null}}}, {"quantity": "the mean energy at that hop's top, against the guest's element, in eV", "methods_and_checks": ["Plane-wave PAW DFT, on paths that a learned potential proposed, in cells of 100 to 120 atoms that learned potentials quenched. The other methods are single points on them, and PBEsol's and RPBE's are scaled to their own volumes. This missed its check. In 16 scored cases in glasses of metals alone, the main method's mean barrier was on average 48% from the measured activation energy of diffusion (Hahn et al., 1987; Dörner and Mehrer, 1991; Sharma et al., 1994; Faupel et al., 2003; Rigoni et al., 2024), and too low in all, where our mark was 20%. So these single hops' barriers and rates shouldn't be taken for those of long-range diffusion. Changes between guests in one glass were off by a mean of 0.18 eV, or 65% of their measured size, and 8 of the 8 over 0.3 eV had the right sign. Ag's mean barrier in CuZr was 32% over a doubtful measurement that we had set aside beforehand. No solution energy was checked. Sites differ, so in nitrides and carbides a case's mean solution energy has a standard error of about 0.24 eV (34% of its typical size), and its mean barrier one of 0.23 eV (18%). In other hosts those are 0.16 eV (26%) and 0.18 eV (16%)."], "members": [{"member": "amorphous Ru₅₀Ti₅₀", "note": "4 of 6 places gave a value. In 2 of 6 places it took a host atom's site. Its record has doubts on 1 of 6 places.", "r²SCAN": 1.8, "PBEsol": 1.69, "RPBE": 1.59}, {"member": "amorphous Ru₅₀Ta₅₀", "note": "In 2 of 6 places it took a host atom's site.", "r²SCAN": 1.97, "PBEsol": 1.88, "RPBE": 1.79}], "agreement": {"margin": 0.05, "all methods": {"on_each_member's_sign": {"agree": 2, "disagree": 0}, "on_each_pair's_order": {"agree": 1, "disagree": 0}}, "PBEsol against r²SCAN": {"on_each_member's_sign": {"agree": 2, "disagree": 0}, "on_each_pair's_order": {"agree": 1, "disagree": 0}, "mean_difference": -0.1, "mean_absolute_difference_as_percent_of_the_mean_size": 5.3, "mean_absolute_difference_in_changes_between_members_as_percent_of_their_mean_size": 11.8}, "RPBE against r²SCAN": {"on_each_member's_sign": {"agree": 2, "disagree": 0}, "on_each_pair's_order": {"agree": 1, "disagree": 0}, "mean_difference": -0.195, "mean_absolute_difference_as_percent_of_the_mean_size": 10.3, "mean_absolute_difference_in_changes_between_members_as_percent_of_their_mean_size": 17.6}}}]}